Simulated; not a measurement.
{"formula": "SrSeO4", "space_group": "P2_1/c", "property": "relaxed structure and ground state", "method": {"name": "PBE", "program": "dft", "in_general": "The crystal is relaxed with density functional theory in a plane-wave PAW code, using PBE, a GGA functional, with spin. DFT starts from a learned potential's guess (PET-MAD or PET-OMat) where that lies near the starting structure, and from the starting structure too where the guess goes far. A few collinear magnetic orders are tried wherever a moment survives, and the relaxation keeps the starting symmetry unless such an order lowers it. All this is at 0 K, for perfectly ordered crystals, without zero-point energy, spin–orbit coupling, a Hubbard U or long-range dispersion forces."}, "structure": {"cell": {"a": 6.961, "b": 7.474, "c": 8.761, "beta": 126.56}, "sites": [["Sr", "4e", 0.186, 0.1555, 0.282], ["Se", "4e", 0.3057, 0.6629, 0.1936], ["O", "4e", 0.1147, 0.6643, 0.6132], ["O", "4e", 0.1861, 0.5049, 0.2472], ["O", "4e", 0.3321, 0.605, 0.023], ["O", "4e", 0.4158, 0.2134, 0.1249]], "relaxed_in": "PBE", "starting_structure": "a measured one from the Crystallography Open Database", "before_relaxation": {"space_group": "P2_1/c", "cell": {"a": 6.874, "b": 7.34, "c": 8.656, "beta": 127.08}, "sites": [["Sr", "4e", 0.1779, 0.1577, 0.2792], ["Se", "4e", 0.3078, 0.6651, 0.1936], ["O", "4e", 0.1158, 0.6625, 0.6154], ["O", "4e", 0.1932, 0.5052, 0.2484], ["O", "4e", 0.3257, 0.6094, 0.0192], ["O", "4e", 0.412, 0.2167, 0.1248]]}}, "values": {"volume_Å3_per_atom": 15.26, "density_g_per_cm3": 4.18, "formation_energy_eV_per_atom": -1.684, "band_gap_eV": 3.66, "least_direct_gap_eV": 3.66, "magnetic_order": "none"}, "measured": ["Measured at an unlisted temperature: a = 6.874 Å, b = 7.340 Å, c = 8.656 Å and β = 127.08° (Effenberger and Pertlik, Zeitschrift für Kristallographie, 1986; COD 9014342). The relaxed volume is 5.1% larger. In the measured cell, the relaxed fractional coordinates put every atom within 0.05 Å of its measured place."], "notes_on_the_results": {"notes": ["Relaxed SrSeO₄: space group P2_1/c, 24 atoms in the primitive cell, 15.26 Å³ per atom, 4.18 g/cm³", "Neighbours: Sr has 9 O at 2.59 to 3.05 Å [1 more O at 3.45 Å]. Se has 4 O (1 at 1.66, 2 at 1.67 and 1 at 1.68 Å) [SeO₄ tetrahedron, angles 103 to 114°]. O1 has 1 Se at 1.68 Å and 3 Sr (1 at 2.70, 1 at 2.78 and 1 at 3.05 Å). O2 has 1 Se at 1.67 Å and 2 Sr at 2.63 and 2.69 Å. O3 has 1 Se at 1.67 Å and 2 Sr at 2.59 and 2.74 Å. O4 has 1 Se at 1.66 Å and 2 Sr at 2.61 and 2.69 Å. The shortest Sr–Se distance is 3.42 Å.", "Formation energy: −1.684 eV per atom, from fcc Sr (space group Fm-3m), trigonal Se (space group P3_121) and O₂ molecules.", "Magnetism: no moments survive from a start with parallel spins.", "Band gap (PBE): 3.66 eV, direct, at Γ."]}, "run_times": {"this_calculation": ["The learned potential PET-MAD, first guess at the structure, which DFT may not use (24 atoms): 9 s on 4 vCPUs (Intel Xeon).", "PBE single point (24 atoms, 36 k-points, spin-polarised): 18 s on 4 vCPUs (AMD EPYC).", "PBE single point (24 atoms, 120 k-points): 7 s on 16 vCPUs (AMD EPYC).", "PBE relaxation (24 atoms, 36 k-points, 6 steps): 12 s on 16 vCPUs (Intel Xeon).", "PBE single point with band energies (24 atoms, 30 k-points, bands at 86 k-points): 10 s on 16 vCPUs (AMD EPYC).", "PBE single point with band energies (24 atoms, 30 k-points, bands at 22 k-points): 12 s on 4 vCPUs (AMD EPYC).", "Together these used 10 vCPU-minutes."]}}